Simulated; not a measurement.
{"formula": "BaSr2Bi2", "space_group": "P-3m1", "property": "spin–orbit splittings at the band edges", "method": {"name": "r²SCAN with spin–orbit coupling", "program": "dft", "known_error": "In our tests on 11 semiconductors with no atom heavier than tellurium, r²SCAN's split-off energies were typically 5% under the measured ones (in Carrier and Wei, arXiv:cond-mat/0403409), while its gaps are usually too narrow, and its spin splittings have had only one test against measurement (Sakano et al., arXiv:1205.3005)."}, "notes": ["The bands, and so the gap, were made self-consistent with spin–orbit coupling, with no atom moved.", "The crystal has an inversion, which with time reversal keeps every level twofold, so no band's spins are split.", "The remaining notes are on the crystal's structure and ground state.", "Without spin–orbit coupling, the gap in r²SCAN+rVV10 of a compound of Pb, Bi or Po can be far wider than the real one, as it is in PbTe and Bi₂Te₃.", "With spin–orbit coupling a gap in r²SCAN+rVV10 is usually too narrow, so it needn't be nearer the real one than the gap without."], "caution": "Some of these results are doubtful; see the notes after them.", "structure": {"cell": {"a": 5.523, "c": 8.289}, "sites": [["Ba", "1a", 0, 0, 0], ["Sr", "2d", "1/3", "2/3", 0.3486], ["Bi", "2d", "1/3", "2/3", 0.768]], "relaxed_in": "r²SCAN+rVV10", "starting_structure": "a calculated one from the Alexandria database"}, "values": {"r²SCAN_gap_without_the_coupling_eV": 1.36, "r²SCAN_gap_with_the_coupling_eV": 1.06, "valence_top_at": "Γ", "conduction_bottom_at": "M", "valence_spin_splitting_meV": 0, "valence_spin_splitting_coefficient_α_eV_Å": 0, "conduction_spin_splitting_meV": 0, "conduction_spin_splitting_coefficient_α_eV_Å": 0}, "ground_state": {"method": "r²SCAN+rVV10", "program": "dft", "energy_above_hull_meV_per_atom": 6, "magnetic_order": "none"}, "notes_on_the_results": {"notes": ["Without the coupling, the valence edge at Γ has three levels within 494 meV. With it, the second pair of levels there lies 380 meV lower than the first, and the third 885 meV lower. The closest fit to one threefold level has a split-off energy of 598 meV. That doesn't count as a value, since levels so far apart may be unrelated, and fit by chance.", "Without the coupling, the conduction edge isn't a threefold level that lies clear of the other bands, so it gets no split-off energy."]}, "run_times": {"this_property": ["r²SCAN single point, 2 runs (5 atoms): 6 s (48 k-points) and 8 s (240 k-points) on 4 vCPUs (AMD EPYC).", "r²SCAN single point with band energies, 2 runs (5 atoms, 48 k-points): 5 s (bands at 9 k-points) and 8 s (bands at 38 k-points) on 4 vCPUs (AMD EPYC).", "r²SCAN+SOC single point with band energies (5 atoms, 48 k-points, with a search for the band edges over many further k-points): 7 s on 16 vCPUs (AMD EPYC).", "Together these used 3.7 vCPU-minutes."]}}